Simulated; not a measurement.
{"formula": "NaPt2Se3", "space_group": "P-3m1", "property": "relaxed structure and formation energy", "method": {"name": "r²SCAN", "program": "our DFT code", "known_error": "On compounds other than oxides and halides in our tests, it missed measured formation enthalpies by 0.06 eV per atom and volumes by 1.6% on average. Its competing phases and elements may have used any of our builds. Put on one zero, their energies agreed within 0.13 meV per atom in nine of ten, but about one magnetic run in fifty ended in another state."}, "notes": ["A learned potential took the relaxation's first steps, and DFT finished it. No distortion of lower symmetry was looked for, except any that an order of spins or orbitals brings, so the crystal may be unstable against one.", "The values with spin–orbit coupling rest on a further run, with no atom moved. All the others leave it out. In our tests on six compounds, our DFT code and VASP differed by 0.01 eV per atom on average in the coupling's effect on the formation energy.", "The hull is built from a list of measured and predicted phases of these elements, in the same method. Most of those were relaxed by a learned potential and then loosely by DFT, which in a few left the potential's cell as it was.", "In our tests the cohesive energies of 22 transition metals missed by 0.4 eV per atom on average, and a compound carries its elements' errors in proportion.", "A label such as Pt1 counts that element's sites, in the structure's order.", "The formation energy is relative to bcc Na, fcc Pt and trigonal Se.", "With spin–orbit coupling a gap in r²SCAN is usually too narrow, so it needn't be nearer the real one than the gap without."], "structure": {"cell": {"a": 7.434, "c": 5.765}, "sites": [["Na", "2d", "1/3", "2/3", 0.3711], ["Pt", "1a", 0, 0, 0], ["Pt", "3e", 0.5, 0, 0], ["Se", "6i", 0.1711, 0.8289, 0.7845]], "relaxed_in": "r²SCAN", "before_relaxation": {"source": "a calculated one from the Alexandria database", "space_group": "P-3m1", "cell": {"a": 7.536, "c": 5.79}, "sites": [["Na", "2d", "1/3", "2/3", 0.3685], ["Pt", "1a", 0, 0, 0], ["Pt", "3e", 0.5, 0, 0], ["Se", "6i", 0.1711, 0.8289, 0.7876]]}}, "values": {"formation_energy_eV_per_atom": -0.676, "energy_above_hull_meV_per_atom": 0, "cohesive_energy_eV_per_atom": 4.01, "band_gap_eV": 0.97, "gap_is_direct": false, "least_direct_gap_eV": 1.05, "density_g_per_cm3": 7.83, "volume_Å3_per_atom": 22.99, "magnetic_order": "none", "formation_energy_with_spin_orbit_eV_per_atom": -0.655, "band_gap_with_spin_orbit_eV": 0.86, "least_direct_gap_with_spin_orbit_eV": 0.92, "dimensions_of_bonding": 3, "is_polar": false, "nearest_neighbours_Å": {"Pt–Se": 2.46, "Na–Pt": 3.03}, "neighbours": {"Na": "3 Pt at 3.03 Å and 3 Se at 3.17 Å", "Pt1": "6 Se at 2.53 Å [PtSe₆ octahedron, angles 82 to 98°]", "Pt2": "4 Se at 2.46 Å and 2 Na at 3.03 Å [PtSe₄ square, angles 85 to 95°]", "Se": "3 Pt (2 at 2.46 and 1 at 2.53 Å) and 1 Na at 3.17 Å"}, "shortest_distances_of_other_pairs_Å": {"Pt–Pt": 3.72}, "lowest_mixture_of_other_formulas": [{"formula": "Na2PtSe2", "space_group": "Cmc2_1", "share_of_atoms": 0.417, "formation_energy_eV_per_atom": -0.968, "structure_is_from": "the Materials Project"}, {"formula": "PtSe2", "space_group": "P-3m1", "share_of_atoms": 0.333, "formation_energy_eV_per_atom": -0.458, "structure_is_from": "the Materials Project"}, {"formula": "Pt5Se4", "space_group": "P2_1/c", "share_of_atoms": 0.25, "formation_energy_eV_per_atom": -0.375, "structure_is_from": "the Materials Project"}], "energy_above_that_mixture_meV_per_atom": -27}, "notes_on_the_results": {"notes": ["Through its 3 Se, Na shares edges with 3 Pt, and corners with 3 Pt. Through its 6 Se, Pt1 shares edges with 6 Pt, and corners with 6 Na. Through its 4 Se, Pt2 shares edges with 2 Na and 2 Pt, and corners with 4 Pt (Pt–Se–Pt 98°).", "Another structure of this formula, one from the Materials Project in space group P6_3mc, lies 3 meV per atom below the crystal, which counts as a tie, and has nearly the same volume.", "No moments survive from a start with parallel spins.", "The band gap is indirect, from K to a point near k = (0.49, 0, 0.42). The least direct gap lies at M. Here k is in the reciprocal axes of the conventional cell.", "At its size, the gap in r²SCAN is typically 20 to 40% too narrow, by our tests, and can be under half the real one."]}, "run_times": {"relaxation_and_ground_state": ["The learned potential PET-MAD, first guess at the structure, which DFT may not use (12 atoms): 20 s on 4 vCPUs (AMD EPYC).", "Our DFT code, r²SCAN single point, 3 runs (12 atoms): from 12 s (36 k-points) to 22 s (36 k-points, spin-polarised) on 4 vCPUs (Intel Xeon), summing to 50 s.", "Our DFT code, r²SCAN relaxation (12 atoms, 36 k-points, 6 steps): 17 s on 4 vCPUs (Intel Xeon).", "Our DFT code, r²SCAN single point with band energies, 3 runs (12 atoms, 36 k-points): from 21 s (bands at 61 k-points) to 35 s (bands at 56 k-points) on 4 vCPUs (Intel Xeon), summing to 79 s.", "Our DFT code, r²SCAN+SOC single point with band energies, 2 runs (12 atoms, 36 k-points): 12 s (bands at 11 k-points) and 22 s (with a search for the band edges over many further k-points) on 16 vCPUs (Intel Xeon).", "Together these used 20 vCPU-minutes."]}}